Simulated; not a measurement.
{"formula": "Ca4PtAu2", "space_group": "R-3m", "property": "Bader charges", "method": {"name": "r²SCAN, with Bader's analysis of the density", "program": "our DFT code", "known_error": "In our tests on over 100 crystals, our DFT code's and VASP's mean charges of an element differed by 0.01 e in the median, and by about 0.3 e at most, in perchlorates, where our DFT code's match a calculation with all the electrons."}, "notes": ["A Bader charge is not an oxidation state: in a salt it's usually smaller, and in an alloy it also counts how the atoms share the space.", "Our own script averages the atoms' charges, and gives any maximum of the density on a bond between two like atoms of a non-metal or metalloid to those atoms.", "Electrons between the atoms, as in an electride, count as an atom's unless the density has a maximum there.", "The values leave out spin–orbit coupling."], "structure": {"cell": {"a": 5.004, "c": 24.967}, "sites": [["Ca", "6c", 0, 0, 0.1224], ["Ca", "6c", 0, 0, 0.3717], ["Pt", "3a", 0, 0, 0], ["Au", "6c", 0, 0, 0.2476]], "relaxed_in": "r²SCAN", "starting_structure": "a calculated one from the Alexandria database"}, "values": {"mean_charges_e": {"Ca": 1.34, "Pt": -1.75, "Au": -1.81}, "mean_basin_volumes_Å3": {"Ca": 15.2, "Pt": 33.2, "Au": 43.3}}, "ground_state": {"method": "r²SCAN", "program": "our DFT code", "energy_above_hull_meV_per_atom": 65, "magnetic_order": "none"}, "run_times": {"this_property": ["Our DFT code, r²SCAN single point with Bader charges (7 atoms, 500 k-points): 23 s on 4 vCPUs (Intel Xeon)."]}}